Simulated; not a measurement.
{"formula": "KInGa2I4", "space_group": "P2/m", "property": "effective masses", "method": {"name": "r²SCAN+rVV10 without spin–orbit coupling or phonons, as the bare bands' conductivity masses, averaged over each edge's carriers at 300 K", "program": "The DFT code and BoltzTraP2 26.3.1", "known_error": "In our tests against HSE06 with spin–orbit coupling, r²SCAN's mean masses were 8% off for the electrons of 12 semiconductors and 13% off for the holes of nine, which were mostly too light."}, "notes": ["A carrier's mass is the harmonic mean over directions.", "The distance to the next band is the least at one k-point, among the states within 0.1 eV of the edge.", "Spin–orbit coupling on its heavy atoms can change the masses markedly.", "Coordinates of k are in the reciprocal axes of the conventional cell.", "The remaining notes are on the crystal's structure and ground state.", "The gap of a halide in r²SCAN+rVV10 is typically 25 to 35% too narrow, by our tests."], "values": {"electron_mass_mₑ": 0.3, "electron_masses_by_direction_mₑ": {"along [101]": 0.22, "along b": 0.24, "along [10−1]": 0.78}, "electron_density_of_states_mass_mₑ": 0.36, "effective_density_of_conduction_states_at_300_K_per_cm3": 5.4e+18, "conduction_bottom_at": "zone-boundary point k = (0.5, 0.5, −0.5)", "distance_to_the_next_conduction_band_eV": 0.16, "hole_mass_mₑ": 0.27, "hole_masses_by_direction_mₑ": {"along b": 0.26, "at 10° from [10−1]": 0.27, "at 10° from [101]": 0.29}, "hole_density_of_states_mass_mₑ": 0.36, "effective_density_of_valence_states_at_300_K_per_cm3": 5.4e+18, "valence_top_at": "Γ", "distance_to_the_next_valence_band_eV": 1.46}, "structure": {"cell": {"a": 8.216, "b": 4.74, "c": 8.307, "beta": 109.22}, "sites": [["K", "1a", 0, 0, 0], ["In", "1e", 0.5, 0.5, 0], ["Ga", "1f", 0, 0.5, 0.5], ["Ga", "1g", 0.5, 0, 0.5], ["I", "2m", 0.2444, 0, 0.7332], ["I", "2n", 0.2558, 0.5, 0.2671]], "relaxed_in": "r²SCAN+rVV10", "starting_structure": "a calculated one from the Alexandria database"}, "ground_state": {"method": "r²SCAN+rVV10", "program": "dft", "energy_above_hull_meV_per_atom": 118, "magnetic_order": "none"}, "run_times": {"this_property": ["r²SCAN+rVV10 single point with band energies (8 atoms, 32 k-points, bands at 52 k-points): 21 s on 4 vCPUs (Intel Xeon).", "r²SCAN+rVV10 single point with band energies, 5 runs (8 atoms, 32 k-points): from 9 s (bands at 225 k-points) to 45 s (bands at 257 k-points) on 16 vCPUs (Intel Xeon), summing to 88 s.", "BoltzTraP2, band interpolation and Boltzmann transport (8 atoms, 3 bands, 768 irreducible k-points): 19 s on 4 vCPUs (Intel Xeon).", "Together these used 26 vCPU-minutes."]}}